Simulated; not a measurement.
{"material": "Cd(0001) on CdF₂(111) (fluorite structure)", "family": "metal films on oxides and halides", "design": {"metal": "Cd(0001)", "substrate": "CdF2(111)"}, "interface": "Cd(0001) on CdF₂(111) (fluorite structure)", "metal_structure": "hcp", "model": "A clean film on a clean face, at 0 K. It is strained to a common cell with at least six of its atoms to a layer, and never to a smaller one or a multiple of that, even where the two lattices match, so it usually meets the face at many different sites. The work of adhesion is the work to part them, or twice the metal's surface energy if that is less. The contact angle follows from it by the Young–Dupré equation.", "method": "r²SCAN+rVV10 with PAW at 450 eV, in the DFT code. The learned potential PET-MAD searched for the face's reconstruction and the film's placing, and DFT relaxed the lowest that it found, with the ceramic's lower half held and the film's outer layers rigid. There is no dipole correction. Each material's crystal and surface energy, and an insulator's band edges, were calculated once beforehand, and aren't among this design's timed runs.", "check_against_measurements": {"summary": "The work of adhesion was compared with published wetting, mostly read at second hand (Harding 1970, Ogino 1973, Li 1992, Gladkikh 2015, and others). Nearly all is of liquid drops, whose works were divided by 0.78, the median ratio of the liquids' measured tensions to the calculated surface energies. On 46 pairs, changes were 0.73 J/m² off, against 0.84 for predicting none, but changes of substrate alone were no better than predicting none, and Fe, Co and Ni on silica came out about 1 J/m² too low. So the least change is supported only for a change of metal. A single contact angle, fitted to all pairs, does better, at 0.60. Pairs that reacted in the laboratory were left out, though some are allowed here, such as Ti on MgO. The angle was not scored, and the height and the barrier are unchecked. Three pairs that were found later, on Y₂O₃ and BaTiO₃, were missed by 0.4 to 0.6 J/m², and leave those figures nearly as they are. Only 16 of the listed crystals were compared, so the rest are unchecked, as are films of Sb, Bi and compounds.", "properties": {"work of adhesion": {"bar": "missed, with an error in a change of 0.73 J/m² where at most 0.45 was allowed, and 73% of signs right where 80% were needed", "least_change_taken_as_resolved": "0.8 J/m²"}}, "failed": {"a work of adhesion's change between two substrates": "an error in a change of 0.68 J/m², against a bar of 0.45 and 0.60 for predicting no change"}}, "warnings": ["A barrier below about 1 eV may be no barrier at all, since r²SCAN's Fermi level stops near its own conduction edge, which lies up to 0.8 eV below HSE06's."], "work_of_adhesion_J_per_m2": 0.56, "work_to_part_J_per_m2": 0.56, "work_to_part_before_sides_relax_J_per_m2": 0.61, "work_to_part_by_PET_MAD_J_per_m2": 0.53, "given_back_as_sides_relax_J_per_m2": {"film": 0.03, "ceramic": 0.01}, "contact_angle_degrees": 77, "metal_surface_energy_J_per_m2": 0.46, "ceramic_surface_energy_mean_of_both_faces_J_per_m2": 0.61, "first_layer_above_highest_ceramic_atom_angstrom": 2.57, "first_layer_to_nearest_ceramic_atom": {"Cd–F": {"least_angstrom": 2.43, "mean_angstrom": 2.94, "film_atoms": 12, "film_atoms_near_the_least": 7, "near_means_within_angstrom": 0.35}, "Cd–Cd": {"least_angstrom": 3.48, "mean_angstrom": 3.73, "film_atoms": 12, "film_atoms_near_the_least": 11, "near_means_within_angstrom": 0.35}}, "in_the_top_angstrom_of_a_cell_of_the_bare_face": "1 F and 1 Cd", "area_angstrom2": 87.2, "film_principal_strains": [-0.0242, -0.0242], "angle_as_laid_between_film_shortest_in_plane_bond_and_face_shortest_repeat_degrees": 10.9, "k_mesh": [3, 3, 1], "electron_barrier_with_HSE06_edges_eV": 0.23, "ceramic_HSE06_gap_on_its_mesh_eV": 5.28, "barrier_range_over_the_middle_atoms_eV": 0.14, "barrier_definition": "The bulk's HSE06 conduction edge, lined up on the electrostatic potential at the slab's middle atoms, less the slab's r²SCAN+rVV10 Fermi level. The range is the span of those atoms' line-ups. That span is between single sites of a thin, relaxed slab, and isn't the mean's error. In 173 test designs the innermost atoms alone moved the mean by at most about 0.25 eV.", "bulk_HSE06_and_r2SCAN_edges_seconds_on_16_CPUs": 9, "crystals": ["CdF₂ is indexed in Fm-3m, with a = 5.364 Å, as DFT relaxed it. It started from the Crystallography Open Database's entry 9009006, which PET-MAD relaxed first."], "structure_relaxed_by_PET_MAD": {"cell_angstrom": [[-1.897, 9.855, 0.0], [-7.586, -6.57, 0.0], [0.0, 0.0, 30.518]], "elements": ["F", "F", "F", "F", "F", "F", "F", "Cd", "Cd", "Cd", "Cd", "Cd", "Cd", "Cd", "F", "F", "F", "F", "F", "F", "F", "F", "F", "F", "F", "F", "F", "F", "Cd", "Cd", "Cd", "Cd", "Cd", "Cd", "Cd", "F", "F", "F", "F", "F", "F", "F", "F", "F", "F", "F", "F", "F", "F", "Cd", "Cd", "Cd", "Cd", "Cd", "Cd", "Cd", "F", "F", "F", "F", "F", "F", "F", "Cd", "Cd", "Cd", "Cd", "Cd", "Cd", "Cd", "Cd", "Cd", "Cd", "Cd", "Cd", "Cd", "Cd", "Cd", "Cd", "Cd", "Cd", "Cd", "Cd", "Cd", "Cd", "Cd", "Cd", "Cd", "Cd", "Cd", "Cd", "Cd", "Cd", "Cd", "Cd", "Cd", "Cd", "Cd", "Cd", "Cd", "Cd", "Cd", "Cd", "Cd", "Cd", "Cd", "Cd", "Cd", "Cd", "Cd", "Cd"], "positions_angstrom": [[-3.796, 2.188, 5.5], [-1.899, 5.473, 5.5], [-7.589, 2.188, 5.5], [-1.899, -1.097, 5.5], [-7.589, -4.382, 5.5], [-5.692, -1.097, 5.5], [-5.692, 5.473, 5.5], [-5.692, 1.092, 6.283], [-3.796, 4.377, 6.283], [-1.899, 7.662, 6.283], [-3.796, -2.193, 6.283], [-1.899, 1.092, 6.283], [-7.589, -2.193, 6.283], [-7.589, 4.377, 6.283], [-7.588, -0.002, 7.06], [-5.692, 3.282, 7.06], [-3.795, 6.568, 7.06], [-5.692, -3.288, 7.06], [-3.795, -0.002, 7.06], [-1.899, 3.282, 7.06], [-1.899, 9.853, 7.06], [-5.691, 1.094, 8.609], [-3.794, 4.379, 8.609], [-1.897, 7.664, 8.609], [-3.794, -2.191, 8.609], [-1.897, 1.094, 8.609], [-7.587, -2.191, 8.609], [-7.587, 4.379, 8.609], [-7.586, 0.0, 9.387], [-5.69, 3.285, 9.387], [-3.793, 6.57, 9.387], [-5.69, -3.285, 9.387], [-3.793, 0.0, 9.387], [-1.897, 3.285, 9.387], [0.0, 0.0, 9.387], [-3.788, 2.182, 10.237], [-1.902, 5.473, 10.26], [-7.587, 2.169, 10.222], [-1.909, -1.096, 10.239], [-7.594, -4.377, 10.217], [-5.684, -1.08, 10.239], [-5.678, 5.488, 10.228], [-7.579, -0.028, 11.846], [-5.693, 3.294, 11.778], [-3.79, 6.602, 11.847], [-5.698, -3.27, 11.79], [-3.788, 0.01, 11.86], [-1.911, 3.267, 11.837], [-1.891, 9.842, 11.785], [-3.805, 2.213, 12.517], [-1.912, 5.468, 12.543], [-7.579, 2.184, 12.482], [-1.89, -1.093, 12.52], [-7.585, -4.388, 12.475], [-5.691, -1.085, 12.517], [-5.689, 5.486, 12.493], [-5.68, 1.18, 13.476], [-3.822, 4.403, 13.452], [-1.848, 7.686, 13.487], [-3.886, -2.206, 13.496], [-1.827, 1.028, 13.484], [-7.615, -2.247, 13.481], [-7.586, 4.391, 13.37], [-8.692, 1.723, 15.943], [-3.892, 7.789, 16.564], [-4.814, 4.991, 16.17], [-7.684, 4.494, 15.865], [-10.575, 3.972, 15.856], [-6.666, 7.269, 15.892], [-9.56, 6.767, 15.893], [-4.801, 12.696, 16.512], [-5.771, 9.977, 16.633], [-8.615, 9.432, 16.556], [-9.569, -0.98, 16.626], [-5.777, 2.233, 15.906], [-7.361, 2.875, 19.09], [-10.184, 2.341, 19.292], [-3.574, 6.157, 19.39], [-6.417, 5.614, 19.12], [-9.261, 5.06, 19.034], [-5.466, 8.34, 19.362], [-8.308, 7.773, 19.284], [-11.148, 7.239, 19.385], [-4.504, 11.088, 19.353], [-7.368, 10.546, 19.33], [-8.304, 0.141, 19.374], [-4.536, 3.427, 19.277], [-8.628, 1.775, 22.232], [-3.886, 7.797, 22.232], [-4.834, 5.06, 22.232], [-7.679, 4.512, 22.232], [-10.524, 3.965, 22.232], [-6.731, 7.25, 22.232], [-9.576, 6.702, 22.232], [-4.834, 12.725, 22.232], [-5.783, 9.987, 22.232], [-8.628, 9.44, 22.232], [-9.576, -0.963, 22.232], [-5.783, 2.322, 22.232], [-7.363, 2.87, 25.018], [-10.208, 2.322, 25.018], [-3.57, 6.155, 25.018], [-6.415, 5.607, 25.018], [-9.26, 5.06, 25.018], [-5.467, 8.345, 25.018], [-8.312, 7.797, 25.018], [-11.156, 7.25, 25.018], [-4.518, 11.082, 25.018], [-7.363, 10.535, 25.018], [-8.312, 0.132, 25.018], [-4.518, 3.417, 25.018]]}, "structure_relaxed_by_DFT": {"cell_angstrom": [[-1.897, 9.855, 0.0], [-7.586, -6.57, 0.0], [0.0, 0.0, 30.518]], "elements": ["F", "F", "F", "F", "F", "F", "F", "Cd", "Cd", "Cd", "Cd", "Cd", "Cd", "Cd", "F", "F", "F", "F", "F", "F", "F", "F", "F", "F", "F", "F", "F", "F", "Cd", "Cd", "Cd", "Cd", "Cd", "Cd", "Cd", "F", "F", "F", "F", "F", "F", "F", "F", "F", "F", "F", "F", "F", "F", "Cd", "Cd", "Cd", "Cd", "Cd", "Cd", "Cd", "F", "F", "F", "F", "F", "F", "F", "Cd", "Cd", "Cd", "Cd", "Cd", "Cd", "Cd", "Cd", "Cd", "Cd", "Cd", "Cd", "Cd", "Cd", "Cd", "Cd", "Cd", "Cd", "Cd", "Cd", "Cd", "Cd", "Cd", "Cd", "Cd", "Cd", "Cd", "Cd", "Cd", "Cd", "Cd", "Cd", "Cd", "Cd", "Cd", "Cd", "Cd", "Cd", "Cd", "Cd", "Cd", "Cd", "Cd", "Cd", "Cd", "Cd", "Cd", "Cd"], "positions_angstrom": [[-3.796, 2.188, 5.5], [-1.899, 5.473, 5.5], [-7.589, 2.188, 5.5], [-1.899, -1.097, 5.5], [-7.589, -4.382, 5.5], [-5.692, -1.097, 5.5], [-5.692, 5.473, 5.5], [-5.692, 1.092, 6.283], [-3.796, 4.377, 6.283], [-1.899, 7.662, 6.283], [-3.796, -2.193, 6.283], [-1.899, 1.092, 6.283], [-7.589, -2.193, 6.283], [-7.589, 4.377, 6.283], [-7.588, -0.002, 7.06], [-5.692, 3.282, 7.06], [-3.795, 6.568, 7.06], [-5.692, -3.288, 7.06], [-3.795, -0.002, 7.06], [-1.899, 3.282, 7.06], [-1.899, 9.853, 7.06], [-5.691, 1.094, 8.609], [-3.794, 4.379, 8.609], [-1.897, 7.664, 8.609], [-3.794, -2.191, 8.609], [-1.897, 1.094, 8.609], [-7.587, -2.191, 8.609], [-7.587, 4.379, 8.609], [-7.586, 0.0, 9.387], [-5.69, 3.285, 9.387], [-3.793, 6.57, 9.387], [-5.69, -3.285, 9.387], [-3.793, 0.0, 9.387], [-1.897, 3.285, 9.387], [0.0, 0.0, 9.387], [-3.789, 2.186, 10.176], [-1.898, 5.475, 10.187], [-7.584, 2.184, 10.172], [-1.906, -1.096, 10.174], [-7.593, -4.379, 10.168], [-5.688, -1.085, 10.176], [-5.69, 5.479, 10.171], [-7.583, -0.009, 11.75], [-5.678, 3.289, 11.728], [-3.799, 6.582, 11.744], [-5.703, -3.265, 11.726], [-3.795, 0.005, 11.762], [-1.913, 3.283, 11.75], [-1.905, 9.841, 11.723], [-3.794, 2.201, 12.521], [-1.909, 5.48, 12.529], [-7.583, 2.179, 12.488], [-1.9, -1.104, 12.514], [-7.6, -4.38, 12.475], [-5.698, -1.082, 12.519], [-5.689, 5.488, 12.486], [-5.682, 1.135, 13.36], [-3.802, 4.404, 13.355], [-1.892, 7.66, 13.347], [-3.836, -2.19, 13.354], [-1.875, 1.066, 13.348], [-7.608, -2.204, 13.349], [-7.59, 4.387, 13.251], [-8.637, 1.746, 15.811], [-3.878, 7.763, 16.14], [-4.801, 5.014, 15.822], [-7.665, 4.488, 15.673], [-10.532, 3.945, 15.726], [-6.697, 7.231, 15.76], [-9.562, 6.702, 15.75], [-4.811, 12.694, 16.14], [-5.763, 9.957, 16.171], [-8.611, 9.416, 16.131], [-9.56, -0.992, 16.219], [-5.764, 2.273, 15.766], [-7.356, 2.86, 18.906], [-10.19, 2.314, 18.903], [-3.574, 6.133, 18.949], [-6.416, 5.586, 18.907], [-9.248, 5.038, 18.901], [-5.467, 8.319, 18.919], [-8.304, 7.765, 18.9], [-11.14, 7.223, 18.953], [-4.499, 11.062, 18.93], [-7.359, 10.528, 18.904], [-8.302, 0.126, 18.946], [-4.526, 3.405, 18.889], [-8.625, 1.765, 21.744], [-3.883, 7.787, 21.744], [-4.832, 5.05, 21.744], [-7.677, 4.502, 21.744], [-10.522, 3.955, 21.744], [-6.728, 7.24, 21.744], [-9.573, 6.692, 21.744], [-4.832, 12.715, 21.744], [-5.78, 9.977, 21.744], [-8.625, 9.43, 21.744], [-9.573, -0.973, 21.744], [-5.78, 2.312, 21.744], [-7.36, 2.86, 24.529], [-10.206, 2.312, 24.529], [-3.567, 6.145, 24.529], [-6.412, 5.597, 24.529], [-9.257, 5.05, 24.529], [-5.464, 8.335, 24.529], [-8.309, 7.787, 24.529], [-11.154, 7.24, 24.529], [-4.516, 11.072, 24.529], [-7.36, 10.525, 24.529], [-8.309, 0.122, 24.529], [-4.516, 3.407, 24.529]]}, "run_times": ["search of a film's placings with PET-MAD (111 atoms): 79 s on 16 vCPUs (Intel Xeon).", "r²SCAN+rVV10 relaxation of a slab, 5 runs (48 to 111 atoms): 28 to 455 s each on 16 vCPUs (AMD EPYC, Intel Xeon).", "r²SCAN+rVV10 levels of a slab (111 atoms): 105 s on 16 vCPUs (Intel Xeon)."]}